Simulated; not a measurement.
{"formula": "Na4EuGe2S6", "space_group": "C2", "property": "magnetic ordering temperature, exchange couplings and magnons", "method": {"name": "r²SCAN+U (U = 5.4 eV on Eu) linear response, with a classical Monte Carlo", "program": "The DFT code and UppASD 6.0.2", "known_error": "In our tests its ordering temperature was within a fifth of the measured one for two antiferromagnetic insulators of Eu, but up to nearly twice it for two ferromagnetic ones and for MnF₂, and 14 to 41% too low for 9 of 12 insulators of 3d elements."}, "notes": ["These values belong to the calculated collinear order, which may well not be the real one, and another order would have others.", "The spins are turned slightly, with all the electrons free to relax, and the energy is mapped on E = −Σ J e·e over pairs of unit vectors, so a positive J favours parallel spins.", "The response is on a k-mesh of 63 points, with 142 empty bands and a smearing of 0.05 eV.", "The remaining notes are on the crystal's structure and ground state.", "r²SCAN can make the volume of a compound of divalent Eu 5% too small.", "r²SCAN puts europium's filled 4f states too high, so the real gap may be much wider than r²SCAN's.", "r²SCAN can choose the wrong magnetic order, or give one to a crystal that really has none."], "caution": "Some of these results are doubtful; see the notes after them.", "structure": {"cell": {"a": 6.834, "b": 11.794, "c": 7.686, "beta": 107.12}, "sites": [["Na", "2a", 0, 0, 0], ["Na", "2a", 0, 0.3201, 0], ["Na", "2a", 0, 0.646, 0], ["Na", "2b", 0, 0.1557, 0.5], ["Eu", "2b", 0, 0.4876, 0.5], ["Ge", "4c", 0.0525, 0.8223, 0.6632], ["S", "4c", 0.2283, 0.8237, 0.2468], ["S", "4c", 0.2367, 0.6648, 0.7509], ["S", "4c", 0.2417, 0.9778, 0.7513]], "relaxed_in": "r²SCAN", "starting_structure": "a guess, made by putting other elements into another crystal's structure, and relaxing or resizing it with learned potentials"}, "values": {"curie_temperature_K": null}, "ground_state": {"method": "r²SCAN", "program": "dft", "energy_above_hull_meV_per_atom": 0, "magnetic_order": "ferromagnetic", "kind_of_order_is_decided_in_this_method": false}, "notes_on_the_results": {"notes": ["In this calculation it is an insulator. Its spins are Eu 6.98 μB, with what they induce around them.", "No coupling reaches 0.01 meV, so its spins are as good as free, and there are no values.", "In our tests this response put near neighbours' couplings up to about 4 meV too far in favour of the order that it started from. With couplings as weak as these, that can decide whether the order is stable, and raise its temperature and its magnons' energies and speeds.", "The remaining notes are on the crystal's structure and ground state.", "The magnetic order is undecided, since the lowest states are too close to rank with confidence."]}, "run_times": {"this_property": ["r²SCAN+U single point (13 atoms, 60 k-points, spin-polarised, light settings): 34 s on 4 vCPUs (Intel Xeon).", "r²SCAN+U single point with exchange couplings (13 atoms, 63 k-points, spin-polarised): 3.8 min on 16 vCPUs (Intel Xeon).", "Together these used 63 vCPU-minutes."]}}